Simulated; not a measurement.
{"formula": "Sr2In3Ga4Al", "space_group": "P-4m2", "property": "orbital make-up of the electronic states", "method": {"name": "r²SCAN, with Löwdin's projections of the states", "program": "our DFT code", "known_error": "In our tests on 61 crystals, our DFT code and VASP agreed within 0.05 eV on a centre and 1 point on a share nine times in ten, but another choice of orbitals often changes a share by 10 to 60% of itself, and typically moves a centre by 0.1 eV, or by 0.3 for an early metal's d and 0.7 for a metal's p."}, "notes": ["Our DFT code projects the states on free atoms' orbitals, made orthogonal by Löwdin's method, and our own script averages over energy, so counts and shares are approximate.", "A shell's centre is the mean energy of the middle 80% of its filled states, over all its element's atoms, and its marks are the means around their 10% and 90% points. Its count includes its share of the bonds, so a formally empty shell has one too.", "Energies are from the Fermi level, and states are counted down to −17 eV. A shell may have gaps between its marks, so its centre is a mean and needn't be a level. Weight in a distant band can pull a mark far out, and the centre too.", "Densities of states are of both spins, and are converged to about 5%, except beside narrow peaks and in dips. Those at the Fermi level are averaged over about 0.1 eV, so beside a steep edge they take in its tail.", "The rest of the states lies in shells that aren't named, such as most elements' outer s, or in no orbital, as between the atoms. Most metals' empty p shells aren't projected on, so their neighbours' counts and shares take in part of that weight.", "The empty d shell of Sr is projected on for the shares, and not for the counts.", "The d shell of Sr is wide enough to take in part of the neighbours' states, so its weight at the Fermi level can be too high.", "These states are calculated without spin–orbit coupling, which would split In 5p."], "values": {"filled_shells": {"In 5s": {"electrons_per_atom": 1.0, "centre_eV": -6.31, "lower_mark_eV": -9.5, "upper_mark_eV": -2.4}, "In 5p": {"electrons_per_atom": 2.3, "centre_eV": -3.45, "lower_mark_eV": -8.0, "upper_mark_eV": -0.9}, "Ga 4s": {"electrons_per_atom": 1.1, "centre_eV": -6.55, "lower_mark_eV": -9.5, "upper_mark_eV": -2.3}, "Ga 4p": {"electrons_per_atom": 2.4, "centre_eV": -3.14, "lower_mark_eV": -7.4, "upper_mark_eV": -0.8}, "Al 3p": {"electrons_per_atom": 2.0, "centre_eV": -3.58, "lower_mark_eV": -8.3, "upper_mark_eV": -0.9}}, "states_at_the_fermi_level_per_eV_per_atom": 0.22, "mean_states_per_eV_per_atom_in_ranges_from_the_fermi_level": {"−1.5 to 0 eV": 0.32, "−0.3 to 0 eV": 0.21, "0 to 0.3 eV": 0.21, "0 to 1.5 eV": 0.39}, "shares_at_the_fermi_level_percent": {"Ga 4p": 34, "In 5p": 22, "Sr 4d": 15, "Al 3p": 8, "Ga 4s": 7, "In 5s": 5, "the rest": 9}, "states_at_the_fermi_level_per_eV_per_atom_of_its_element": {"Sr 4d": 0.16, "In 5s": 0.038, "In 5p": 0.15, "Ga 4s": 0.038, "Ga 4p": 0.18, "Al 3p": 0.17}}, "structure": {"cell": {"a": 4.61, "c": 11.332}, "sites": [["Sr", "2g", 0, 0.5, 0.2487], ["In", "1a", 0, 0, 0], ["In", "2g", 0, 0.5, 0.6346], ["Ga", "1c", 0.5, 0.5, 0.5], ["Ga", "1d", 0, 0, 0.5], ["Ga", "2g", 0, 0.5, 0.8694], ["Al", "1b", 0.5, 0.5, 0]], "relaxed_in": "r²SCAN", "starting_structure": "a calculated one from the Alexandria database"}, "ground_state": {"method": "r²SCAN", "program": "our DFT code", "energy_above_hull_meV_per_atom": 49, "magnetic_order": "none"}, "notes_on_the_results": {"notes": ["Within 1.5 eV of the Fermi level the density of states, per eV and atom and averaged over about 0.1 eV, is highest (0.57) at +0.90 eV. Within 1.5 eV of the Fermi level it is lowest (0.19) at −0.05 eV."]}, "run_times": {"this_property": ["Our DFT code, r²SCAN single point with density of states, 2 runs (10 atoms, 256 k-points, 1,176-point k-mesh for the density of states): 29 to 34 s each on 16 vCPUs (AMD EPYC).", "Of these, the runs added for the analysis of the shells (methods run: r²SCAN) used 9.1 vCPU-minutes.", "Of these, the runs added for the analysis of the Fermi level (methods run: r²SCAN) used 7.7 vCPU-minutes.", "A calculation may also rest on runs that weren't added for it."]}}